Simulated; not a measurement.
{"formula": "Tl3Bi2PuTe6", "space_group": "C2/m", "property": "altermagnetism and spin splitting", "method": {"name": "r²SCAN+rVV10", "program": "dft", "known_error": "Its classing of a given order agreed with a second analysis for all 137 antiferromagnets in our tests, so it is as sure as the calculated order and structure."}, "notes": ["The values leave out spin–orbit coupling.", "The remaining notes are on the crystal's structure and ground state.", "A partly filled 5f shell has several states in r²SCAN, and a calculation can end in one that is up to 0.1 eV per atom above the lowest, with another gap and another ranking of the magnetic orders.", "The moments on plutonium are the spins alone, without the orbital moment, which opposes the spin and is usually as large or larger. The real moments on plutonium, and their order, may be quite different, or they may vanish. With five 5f electrons plutonium's real moment is about 1 μB at most, and with six it is zero, so a larger spin here doesn't mean a larger real moment.", "The ground state's band edges weren't searched for again with spin–orbit coupling, so its gap with that may be too wide. The ground state's two gaps alone don't show whether spin–orbit coupling has inverted the bands.", "With moments on an open 5f shell, the gap in r²SCAN+rVV10 was typically one to two thirds of HSE06's in our tests, both without spin–orbit coupling, which may narrow them.", "With spin–orbit coupling a gap in r²SCAN+rVV10 is usually too narrow, unless the bands are inverted, so it needn't be nearer the real one than the gap without.", "r²SCAN+rVV10 can choose the wrong magnetic order, or give one to a crystal that really has none."], "caution": "The crystal's structure or ground state is in some doubt; see the notes after the results.", "values": {"is_altermagnet": false, "largest_spin_moment_within_a_sphere_μB": 4.99}, "structure": {"cell": {"a": 7.848, "b": 13.577, "c": 8.322, "beta": 108.19}, "sites": [["Tl", "2a", 0, 0, 0], ["Tl", "4g", 0, 0.3339, 0], ["Bi", "4h", 0, 0.1662, 0.5], ["Pu", "2d", 0, 0.5, 0.5], ["Te", "4i", 0.2399, 0, 0.7212], ["Te", "8j", 0.2415, 0.333, 0.724]], "relaxed_in": "r²SCAN+rVV10", "starting_structure": "a calculated one from the Alexandria database"}, "ground_state": {"method": "r²SCAN+rVV10", "program": "dft", "energy_above_hull_meV_per_atom": 7, "magnetic_order": "antiferromagnetic"}, "notes_on_the_results": {"notes": ["In the calculated order, spins are opposed in 2/3 of the Pu–Pu pairs at 7.84 Å and in none at 8.32 Å. The real crystal's pattern can be another.", "It isn't an altermagnet, since a translation takes one spin's atoms to the other's, which makes the two spins' bands the same at every k-point. None of the orders that were searched is one.", "The remaining notes are on the crystal's structure and ground state.", "In its magnetic order, a distortion shifts atoms by up to 0.01 Å, which is averaged out in the structure that is given."]}}